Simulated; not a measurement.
{"formula": "SrAl2O(BO3)2", "space_group": "R-3c", "property": "dielectric response", "method": {"name": "r²SCAN perturbation theory, at 0 K", "program": "dft", "known_error": "In our tests against measurements, in r²SCAN, electronic permittivities of main-group and closed-shell compounds were typically 4% too high (65 crystals)."}, "notes": ["The indices and the reflectance, at normal incidence, hold well below the gap and above the vibrations, and the polarisability is by Clausius and Mossotti's relation. A single permittivity is a mean over directions, and the single index and the reflectance follow from the mean electronic permittivity. The principal indices are listed lowest first, and the birefringence is their spread.", "Tensors have x along a and y in the plane of a and b, and a Born tensor is that of the atom at its site's listed position, with a row for each direction of the field. An element's sites are numbered in the structure's order.", "The listed frequencies are harmonic, at Γ and transverse, with each degenerate set given once. Stability away from Γ wasn't calculated.", "The remaining notes are on the crystal's structure and ground state.", "The gap in r²SCAN is typically 20 to 30% too narrow, by our tests."], "caution": "Some of these results are doubtful; see the notes after them.", "values": {"static_permittivity": null, "electronic_permittivity": 2.36, "ionic_permittivity": null, "refractive_index": 1.54, "principal_refractive_indices": [1.49, 1.561, 1.561], "birefringence": 0.07, "reflectance_below_the_gap": 0.045, "electronic_polarisability_Å3_per_formula_unit": 12.5, "static_permittivity_tensor": null, "electronic_permittivity_tensor": [[2.44, 0, 0], [0, 2.44, 0], [0, 0, 2.22]], "born_charges_e": [{"site": "Sr", "mean": 2.39, "tensor": [[2.45, 0.04, 0], [-0.04, 2.45, 0], [0, 0, 2.25]]}, {"site": "Al", "mean": 2.71, "tensor": [[2.62, 0.13, 0], [-0.13, 2.62, 0], [0, 0, 2.88]]}, {"site": "B", "mean": 2.08, "tensor": [[2.82, -0.06, 0], [0.06, 2.82, 0], [0, 0, 0.6]]}, {"site": "O1", "mean": -1.7, "tensor": [[-1.2, 0, 0], [0, -1.2, 0], [0, 0, -2.69]]}, {"site": "O2", "mean": -1.71, "tensor": [[-2.13, -0.57, 0.22], [-0.6, -1.92, -0.12], [0.24, -0.07, -1.09]]}], "infrared_active_frequencies_cm-1": [20, 52, 122, 161, 168, 246, 270, 295, 446, 500, 502, 729, 730, 733, 1041, 1104, 1277, 1277], "permittivity_that_each_adds": null, "other_optical_frequencies_cm-1": [73, 96, 139, 140, 144, 208, 216, 267, 269, 308, 361, 365, 475, 506, 507, 651, 660, 734, 734, 758, 781, 783, 1039, 1049, 1051, 1162, 1287, 1288], "highest_polar_longitudinal_frequency_cm-1": 1406}, "structure": {"cell": {"a": 4.915, "c": 47.997}, "sites": [["Sr", "6b", 0, 0, 0], ["Al", "12c", 0, 0, 0.215], ["B", "12c", 0, 0, 0.1327], ["O", "6a", 0, 0, 0.25], ["O", "36f", 0.0293, 0.4229, 0.0327]], "relaxed_in": "r²SCAN", "starting_structure": "a measured one from the Crystallography Open Database"}, "ground_state": {"method": "r²SCAN", "program": "dft", "energy_above_hull_meV_per_atom": 22, "magnetic_order": "none"}, "notes_on_the_results": {"notes": ["The static permittivity is too unsure to count as a result. A polar vibration, at 20 cm⁻¹, is too near zero to tell whether the crystal would distort, since for such a vibration a real frequency under 27 cm⁻¹ can't be told from an imaginary one. As calculated, the static permittivity would be 8.30 in the plane of a and b and 4.22 along c, with a mean of 6.94. The polar vibrations' mean frequency, weighted by what each adds and taken over inverse squares, is only roughly 34 cm⁻¹.", "The lowest optical vibration's kinetic energy is 47% O, 31% Sr and 14% Al, and the highest one's 73% B and 27% O.", "The structure's symmetry forbids piezoelectricity."]}, "run_times": {"this_property": ["r²SCAN DFPT Γ-point phonons, permittivity and Born charges with their ground state (24 atoms, 49 k-points, further k-points of its own for the field's response): 43 s on 16 vCPUs (AMD EPYC)."]}}